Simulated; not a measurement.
{"formula": "MoSeS", "space_group": "P-6m2", "property": "large polarons", "method": {"name": "r²SCAN+rVV10, by Fröhlich's model and Feynman's solution of it, from the band masses, the Born charges and the vibrations at Γ, with the response to a field in r²SCAN", "program": "dft", "known_error": "In our tests on six simple semiconductors and halides, the electrons' coupling lay within 20% of the value that follows from measurements in five (listed by Devreese, arXiv:cond-mat/0004497) and was half of it in CuCl (whose measured phonon we took from memory), and holes, edges of d or f bands and compounds of Pb, Bi or Po weren't tested."}, "notes": ["Spin–orbit coupling is left out. Where an edge is made of the levels of Se, other than s levels, it can change that carrier's mass severalfold, and the other values change with the mass.", "Masses are in electron masses, at the polar phonons' energy from each band edge, and α is the Fröhlich coupling. The model leaves out short-range forces, which can trap a carrier whatever its α."], "caution": "Some of these results are doubtful; see the notes after them.", "structure": {"cell": {"a": 3.237, "c": 12.767}, "sites": [["Mo", "1a", 0, 0, 0], ["Mo", "1d", "1/3", "2/3", 0.5], ["Se", "2g", 0, 0, 0.3683], ["S", "2h", "1/3", "2/3", 0.1203]], "relaxed_in": "r²SCAN+rVV10", "starting_structure": "a calculated one from the Materials Project"}, "values": {"electron_frohlich_coupling": 0.024, "electron_polaron_binding_meV": 0.9, "electron_polaron_mass_m_e": 0.65, "hole_frohlich_coupling": 0.023, "hole_polaron_binding_meV": 0.87, "hole_polaron_mass_m_e": 0.82, "mean_longitudinal_polar_phonon_meV": 38}, "ground_state": {"method": "r²SCAN+rVV10", "program": "dft", "energy_above_hull_meV_per_atom": 13, "magnetic_order": "none"}, "notes_on_the_results": {"notes": ["ε∞ is 12.49 and ε₀ is 12.7, and 1/ε∞ − 1/ε₀, as a mean over directions, is 0.00132. The longitudinal polar modes that screen most lie between 36 and 46 meV.", "Electrons, at K: the conductivity mass is 0.65, and α uses ⟨√m⟩² = 0.84. Summed over the polar modes, α is 0.02, and with a mean phonon of 38 meV the length √(ħ/2mω) is 11.0 Å. The polaron is bound by 0.90 meV, and its mass is 0.65. With the band's anisotropy, the coupling is taken to add to the polaron's mass as α = 0.03 would in a round band. By direction and band, the masses run from about 0.40 to 8.6 or more, so one mass stands for them only roughly.", "Holes, at Γ: the conductivity mass is 0.82, and α uses ⟨√m⟩² = 0.83. Summed over the polar modes, α is 0.02, and with a mean phonon of 38 meV the length √(ħ/2mω) is 11.0 Å. The polaron is bound by 0.87 meV, and its mass is 0.82.", "With so narrow a calculated gap, ε∞ and a light band's mass can be far off, and the polarons' values with them.", "The remaining notes are on the crystal's structure and ground state.", "The crystal's relaxation moved far from the starting structure.", "The crystal's relaxation began in space group Amm2 with 6 atoms in the primitive cell, and ended within 0.03 Å of the higher symmetry of space group P-6m2.", "At its size, the gap in r²SCAN+rVV10 is typically 20 to 40% too narrow, by our tests, and can be under half the real one."]}, "run_times": {"this_property": ["r²SCAN+rVV10 finite-difference Γ-point phonons with their ground state (6 atoms, 200 k-points): 51 s on 16 vCPUs (AMD EPYC).", "r²SCAN DFPT permittivity and Born charges with their ground state (6 atoms, 200 k-points, further k-points of its own for the field's response): 27 s on 16 vCPUs (AMD EPYC).", "r²SCAN+rVV10 single point with band energies, 3 runs (6 atoms, 200 k-points): from 8 s (bands at 1 k-point) to 15 s (bands at 99 k-points) on 4 vCPUs (AMD EPYC), summing to 36 s.", "Together these used 23 vCPU-minutes."]}}